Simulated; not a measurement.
{"material": "amorphous SiO₂/largely crystalline HfO₂ with an oxide layer of 50% Ce and 50% Mg", "family": "dipole layers between amorphous silica and largely crystalline hafnia", "design": {"dopant": "Ce", "codopant": "Mg", "share": 50}, "added_cations_1e14_per_cm2": {"Ce": 3.63, "Mg": 3.63}, "method": "Learned potentials made this structure. NEP89 quenched the two films, and PET-MAD relaxed them, and then, with every mass set to 25 u, melted the middle of the stack at 5000 K, held it at 3200 K for 4.5 ps, cooled it to 1400 K in 9 ps and then to 100 K, and relaxed it. r²SCAN at 500 eV (PAW, Γ point, dipole correction) then relaxed it for up to 12 steps, towards 0.12 eV/Å. Atoms tagged 0 stayed where the potentials put them, and those tagged 2 moved as one body. The undoped stacks' and crystalline oxides' values were calculated beforehand in the DFT code, with the same PAW files. A threshold shift is the vacuum step of a blank, which is the same stack with a layer of HfO₂, less this stack's.", "check_against_measurements": "This method missed its check: for six elements, differences between mean shifts were 0.32 V off, where 0.25 was allowed and predicting no change gives 0.44. That supports a large change's direction, and not its size. The other quantities are unchecked. No measured shift was compared for Ce.", "limits": "There is no silicon channel, gate metal or fixed charge, and the layer was put at the interface by hand. The potentials have no explicit long-range electrostatics. PET-MAD's energies favour large dipoles more than r²SCAN's do, so it probably exaggerates differences between layers. The slab's free faces can set its gap. The melt's height is fixed by an assumed volume for each oxide, which the added thickness mostly repeats.", "note": "This is one small glass. Its step scatters from glass to glass by 0.6 to 1.2 V, depending on the layer, so only the mean of many is a prediction. A state's shares are as the DFT code divides it among the atoms, and another division would give other shares.", "zero_of_the_shifts": "The blank only adds HfO₂ to HfO₂, which should shift nothing, yet its vacuum step lies 0.26 ± 0.05 V from that of the stack with no layer, for an unknown cause. So the zero of these shifts is unsure by about that much, and those from the blank were mostly more negative than the measured ones.", "threshold_shift_of_all_cells_V": {"mean": -0.422, "standard_error": 0.064, "cells": 125, "mean_from_the_stack_with_no_layer": -0.147}, "left_out_of_the_mean_because": "the gap was under 0.2 eV", "r2SCAN": {"vacuum_step_hafnia_less_silica_eV": -3.419, "slab_gap_eV": 0.027, "highest_filled_state_shares": {"Si": 0.04, "O": 0.95, "Hf": 0.0, "Mg": 0.0, "Ce": 0.01}, "lowest_empty_state_shares": {"Si": 0.0, "O": 0.05, "Hf": 0.01, "Mg": 0.0, "Ce": 0.95}, "threshold_shift_V": 1.502, "largest_force_left_eV_per_angstrom": 0.091, "dopants": {"Ce": {"effective_coordination_number": 4.71, "oxygen_bond_angstrom": 2.225, "share_of_its_oxygens_on_Si": 0.55, "share_of_its_oxygens_on_Hf": 0.55}, "Mg": {"effective_coordination_number": 4.36, "oxygen_bond_angstrom": 2.043, "share_of_its_oxygens_on_Si": 0.64, "share_of_its_oxygens_on_Hf": 0.5}}, "Si_O_Si_bridges": 38, "oxygens_on_one_Si": 21, "O_O_bonds": 0}, "structure_from_the_learned_potentials": {"cell_angstrom": [10.5, 10.5, 29.0], "elements": "Si Si O O Si O Si O O O O O Si O O O Si O O O O Si O O Si O O O O O Si O O O O O O Si O O Si O O O Si O O O O O O Si O Si O O O Si O Si Si O Si Si Si Si Si O Si O Si O O O O Hf O Hf O O Hf O O Hf Hf Hf O Hf Hf O Hf O O O O O O O O Hf Hf O O O Hf Hf O Hf O O O O O Hf O O Hf Hf O O O Hf O O O O O Hf O O O Hf Hf O O O O Hf Hf Hf O O O O O O O O O Mg Mg Ce O O O Mg Ce Ce Ce O O Mg O O", "tags": "11101100101010010100111100111001100011101110011100100000011110100000011022212222111112112111122221212221221222112112221111211121112221221121212111111111111111111111", "positions_angstrom": [[6.085, 6.486, 15.166], [0.877, 4.878, 11.338], [9.4, 7.723, 10.166], [8.092, 8.083, 7.889], [0.218, 2.853, 9.17], [8.789, 10.45, 11.555], [3.524, 4.917, 7.915], [3.116, 3.634, 6.97], [2.88, 1.192, 10.649], [4.098, 6.416, 5.423], [3.947, 3.966, 12.202], [0.769, 2.7, 5.994], [2.039, 3.371, 15.823], [2.774, 8.664, 6.393], [2.64, 6.227, 7.556], [9.427, 8.093, 12.765], [5.498, 5.743, 6.055], [0.454, 4.276, 9.905], [1.29, 6.825, 5.467], [4.812, 10.078, 5.987], [7.344, 7.38, 15.42], [3.711, 5.077, 11.031], [2.238, 5.773, 11.304], [4.961, 10.23, 10.846], [6.309, 0.128, 6.181], [5.06, 5.32, 7.562], [3.141, 10.032, 13.433], [4.953, 6.129, 11.118], [3.539, 4.544, 9.5], [6.863, 2.955, 7.624], [2.055, 2.389, 6.95], [5.053, 1.793, 9.234], [0.078, 10.278, 13.576], [10.346, 6.828, 7.808], [1.585, 2.335, 8.508], [8.13, 5.674, 8.902], [7.618, 1.681, 9.909], [9.151, 9.737, 12.984], [8.945, 2.512, 12.181], [6.619, 6.899, 5.999], [8.834, 1.454, 10.953], [10.184, 5.87, 11.898], [6.843, 3.588, 13.06], [3.594, 10.123, 8.422], [2.75, 7.057, 6.162], [7.557, 6.486, 11.796], [4.424, 1.821, 13.437], [3.407, 4.108, 15.28], [6.418, 1.572, 5.422], [9.166, 7.465, 5.567], [7.552, 2.408, 17.444], [3.431, 10.082, 6.816], [10.021, 4.987, 6.057], [7.791, 7.989, 6.282], [2.642, 0.963, 6.452], [6.151, 4.342, 5.448], [6.517, 0.387, 7.766], [5.999, 6.696, 12.2], [5.637, 5.939, 13.646], [4.099, 0.551, 9.728], [8.344, 3.262, 13.485], [9.66, 3.036, 7.977], [9.063, 7.032, 11.568], [9.029, 7.041, 8.728], [10.364, 6.546, 6.197], [6.956, 3.012, 5.991], [6.589, 1.735, 8.652], [8.534, 3.008, 5.595], [9.867, 3.431, 6.402], [10.241, 1.697, 10.187], [7.529, 1.532, 16.003], [7.341, 9.453, 5.729], [5.902, 7.352, 23.572], [8.294, 9.101, 21.565], [3.094, 0.351, 23.52], [5.484, 0.122, 18.08], [5.573, 2.102, 21.761], [9.711, 0.348, 22.05], [5.902, 0.352, 23.572], [3.045, 9.102, 21.563], [10.226, 7.282, 17.977], [6.438, 6.024, 18.46], [1.7, 3.734, 19.711], [3.021, 2.16, 19.306], [0.377, 4.004, 18.188], [7.046, 9.101, 23.15], [1.753, 0.589, 19.073], [8.388, 2.126, 19.339], [4.46, 7.352, 22.045], [4.24, 3.873, 19.835], [2.756, 9.33, 19.445], [8.496, 2.17, 14.722], [3.809, 5.638, 17.698], [5.573, 5.601, 21.76], [3.044, 2.103, 21.563], [0.652, 0.348, 23.575], [3.044, 5.605, 21.563], [6.557, 0.124, 16.377], [8.342, 3.852, 23.524], [8.047, 5.402, 19.491], [1.798, 5.599, 23.15], [5.902, 3.853, 23.574], [0.323, 9.1, 21.762], [3.957, 9.21, 17.825], [7.047, 5.601, 23.15], [1.797, 2.099, 23.15], [9.271, 5.394, 17.892], [7.047, 2.1, 23.151], [0.652, 3.85, 23.578], [3.093, 3.851, 23.518], [9.113, 4.574, 14.043], [1.209, 5.988, 18.587], [8.294, 2.102, 21.566], [5.006, 7.34, 17.941], [9.071, 9.048, 17.847], [3.094, 7.352, 23.521], [9.71, 7.349, 22.05], [4.461, 3.852, 22.046], [10.097, 2.142, 18.124], [7.002, 3.677, 19.497], [4.179, 0.338, 19.926], [2.905, 5.421, 19.495], [0.322, 5.599, 21.764], [10.022, 7.495, 16.047], [9.51, 3.883, 19.929], [9.064, 7.332, 19.823], [0.322, 2.1, 21.765], [5.18, 3.593, 14.043], [1.816, 7.157, 14.679], [1.474, 2.27, 14.804], [0.654, 7.349, 23.575], [1.799, 9.098, 23.149], [9.71, 3.849, 22.051], [6.06, 4.963, 15.78], [8.343, 7.352, 23.525], [8.343, 0.35, 23.523], [9.454, 0.296, 19.891], [8.05, 9.28, 19.532], [4.462, 0.353, 22.047], [0.084, 0.088, 17.787], [5.572, 9.102, 21.759], [1.046, 8.709, 18.618], [8.294, 5.603, 21.565], [8.962, 0.557, 16.367], [1.11, 3.677, 12.393], [6.354, 8.713, 18.627], [6.98, 0.563, 19.377], [4.772, 7.222, 15.878], [6.112, 2.439, 15.506], [1.656, 9.272, 14.542], [10.335, 1.114, 15.008], [5.136, 10.169, 12.947], [1.043, 10.311, 16.164], [5.743, 8.215, 12.614], [3.869, 7.358, 19.772], [3.103, 6.079, 15.729], [5.712, 3.8, 17.586], [10.444, 6.158, 14.482], [2.418, 1.936, 12.554], [0.948, 4.601, 16.111], [4.549, 1.912, 17.928], [8.053, 9.182, 15.821], [7.899, 9.908, 13.967], [2.142, 2.896, 17.401]]}, "structure_after_r2SCAN": {"cell_angstrom": [10.5, 10.5, 29.0], "elements": "Si Si O O Si O Si O O O O O Si O O O Si O O O O Si O O Si O O O O O Si O O O O O O Si O O Si O O O Si O O O O O O Si O Si O O O Si O Si Si O Si Si Si Si Si O Si O Si O O O O Hf O Hf O O Hf O O Hf Hf Hf O Hf Hf O Hf O O O O O O O O Hf Hf O O O Hf Hf O Hf O O O O O Hf O O Hf Hf O O O Hf O O O O O Hf O O O Hf Hf O O O O Hf Hf Hf O O O O O O O O O Mg Mg Ce O O O Mg Ce Ce Ce O O Mg O O", "tags": "11101100101010010100111100111001100011101110011100100000011110100000011022212222111112112111122221212221221222112112221111211121112221221121212111111111111111111111", "positions_angstrom": [[5.78, 6.237, 15.012], [0.723, 4.83, 11.392], [9.37, 7.731, 10.166], [8.092, 8.083, 7.889], [0.189, 2.749, 9.162], [8.626, 10.294, 11.419], [3.524, 4.917, 7.915], [3.116, 3.634, 6.97], [2.819, 1.112, 10.623], [4.098, 6.416, 5.423], [3.756, 3.971, 12.116], [0.769, 2.7, 5.994], [1.687, 3.113, 15.657], [2.774, 8.664, 6.393], [2.64, 6.227, 7.556], [9.137, 7.932, 12.732], [5.498, 5.743, 6.055], [0.384, 4.096, 10.018], [1.29, 6.825, 5.467], [4.812, 10.078, 5.987], [6.992, 7.152, 15.381], [3.513, 5.088, 10.967], [2.039, 5.766, 11.247], [4.907, 10.168, 10.835], [6.309, 0.128, 6.181], [5.06, 5.32, 7.562], [2.783, 9.943, 13.335], [4.7, 6.194, 11.009], [3.427, 4.501, 9.469], [6.863, 2.955, 7.624], [2.055, 2.389, 6.95], [5.057, 1.771, 9.267], [-0.21, 10.119, 13.46], [10.346, 6.828, 7.808], [1.585, 2.335, 8.508], [8.13, 5.674, 8.902], [7.624, 1.699, 9.886], [8.876, 9.573, 12.864], [8.918, 2.3, 12.201], [6.619, 6.899, 5.999], [8.795, 1.317, 10.904], [9.927, 5.76, 11.818], [6.561, 3.148, 12.826], [3.594, 10.123, 8.422], [2.75, 7.057, 6.162], [7.302, 6.488, 11.603], [3.994, 1.723, 13.27], [3.079, 3.82, 15.154], [6.418, 1.572, 5.422], [9.166, 7.465, 5.567], [7.09, 2.12, 17.257], [3.431, 10.082, 6.816], [10.021, 4.987, 6.057], [7.791, 7.989, 6.282], [2.642, 0.963, 6.452], [6.151, 4.342, 5.448], [6.517, 0.387, 7.766], [5.773, 6.675, 12.094], [5.496, 5.736, 13.448], [4.083, 0.531, 9.72], [8.057, 3.025, 13.378], [9.66, 3.036, 7.977], [8.841, 6.942, 11.451], [9.029, 7.041, 8.728], [10.364, 6.546, 6.197], [6.956, 3.012, 5.991], [6.589, 1.735, 8.652], [8.534, 3.008, 5.595], [9.867, 3.431, 6.402], [10.235, 1.547, 10.172], [7.119, 1.268, 15.814], [7.341, 9.453, 5.729], [5.342, 7.055, 23.365], [7.734, 8.804, 21.358], [2.534, 0.054, 23.312], [5.004, -0.174, 17.842], [5.013, 1.804, 21.554], [9.151, 0.05, 21.843], [5.341, 0.055, 23.365], [2.485, 8.805, 21.356], [9.746, 6.979, 17.779], [5.948, 5.735, 18.254], [1.202, 3.439, 19.515], [2.536, 1.864, 19.097], [-0.099, 3.716, 17.988], [6.486, 8.804, 22.942], [1.269, 0.293, 18.904], [7.888, 1.841, 19.124], [3.9, 7.054, 21.838], [3.731, 3.574, 19.646], [2.28, 9.033, 19.225], [8.187, 1.992, 14.659], [3.324, 5.372, 17.491], [5.013, 5.304, 21.553], [2.484, 1.805, 21.356], [0.092, 0.051, 23.368], [2.484, 5.307, 21.356], [6.118, -0.157, 16.17], [7.782, 3.555, 23.317], [7.548, 5.106, 19.269], [1.238, 5.301, 22.943], [5.341, 3.555, 23.367], [-0.238, 8.803, 21.555], [3.469, 8.909, 17.601], [6.487, 5.303, 22.943], [1.237, 1.802, 22.943], [8.79, 5.097, 17.681], [6.486, 1.803, 22.944], [0.092, 3.552, 23.371], [2.533, 3.554, 23.311], [8.639, 4.432, 13.911], [0.717, 5.688, 18.408], [7.734, 1.805, 21.359], [4.538, 7.048, 17.745], [8.583, 8.735, 17.639], [2.534, 7.054, 23.314], [9.15, 7.052, 21.843], [3.901, 3.555, 21.839], [9.641, 1.855, 17.949], [6.512, 3.388, 19.282], [3.685, 0.036, 19.727], [2.418, 5.128, 19.281], [-0.238, 5.302, 21.556], [9.724, 7.2, 15.865], [9.012, 3.597, 19.731], [8.552, 7.036, 19.638], [-0.239, 1.802, 21.558], [4.903, 3.453, 13.796], [1.503, 6.94, 14.5], [1.123, 1.985, 14.669], [0.094, 7.052, 23.368], [1.238, 8.801, 22.942], [9.15, 3.552, 21.844], [5.707, 4.687, 15.551], [7.783, 7.054, 23.318], [7.783, 0.053, 23.316], [8.946, -0.004, 19.698], [7.556, 8.975, 19.314], [3.901, 0.056, 21.84], [-0.383, -0.213, 17.634], [5.012, 8.805, 21.552], [0.551, 8.412, 18.462], [7.734, 5.306, 21.358], [8.531, 0.274, 16.22], [0.93, 3.812, 12.622], [5.848, 8.429, 18.453], [6.497, 0.267, 19.142], [4.413, 6.919, 15.678], [5.73, 2.138, 15.268], [1.322, 9.071, 14.394], [9.965, 0.882, 14.912], [4.831, 10.102, 12.937], [0.638, 10.055, 16.049], [5.469, 8.117, 12.7], [3.378, 7.063, 19.587], [2.743, 5.798, 15.52], [5.222, 3.487, 17.336], [10.173, 5.862, 14.286], [2.024, 1.75, 12.454], [0.575, 4.329, 15.91], [4.068, 1.595, 17.724], [7.669, 8.949, 15.645], [7.603, 9.787, 13.817], [1.717, 2.634, 17.237]]}, "run_times": ["melt and quench of 2 cells with the learned potential PET-MAD, 64 runs (164 atoms): 2,116 to 5,305 s each on 4 vCPUs (AMD EPYC, Intel Xeon).", "r²SCAN relaxation, 128 runs (164 atoms): 418 to 20,547 s each on 16 vCPUs (AMD EPYC, Intel Xeon).", "HSE06 single point, 4 runs (164 atoms): 503 to 865 s each on 16 vCPUs (AMD EPYC, Intel Xeon)."]}